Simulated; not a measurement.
{"formula": "AsTeSe", "space_group": "C2/m", "property": "electronic permittivity and Born charges", "method": {"name": "HSE06 perturbation theory, with the ions held, on the structure from r²SCAN+rVV10", "program": "dft", "known_error": "In our tests of HSE06 on 19 crystals without moments, the electronic permittivity was typically 2% from the measured one, and at worst 35% too low."}, "notes": ["The remaining notes are on the crystal's structure and ground state.", "The ground state's two gaps alone don't show whether spin–orbit coupling has inverted the bands.", "With spin–orbit coupling a gap in r²SCAN+rVV10 is usually too narrow, unless the bands are inverted, so it needn't be nearer the real one than the gap without."], "caution": "Some of these results are doubtful; see the notes after them.", "structure": {"cell": {"a": 11.079, "b": 3.993, "c": 7.98, "beta": 106.28}, "sites": [["As", "4i", 0.1272, 0, 0.3415], ["Te", "4i", 0.373, 0, 0.9167], ["Se", "4i", 0.3496, 0, 0.4028]], "relaxed_in": "r²SCAN+rVV10", "starting_structure": "a calculated one from the Alexandria database"}, "values": {"electronic_permittivity": null, "refractive_index": null, "principal_refractive_indices": null, "birefringence": null, "reflectance_below_the_gap": null, "electronic_polarisability_Å3_per_formula_unit": null, "electronic_permittivity_tensor": null, "born_charges_e": null}, "ground_state": {"method": "r²SCAN+rVV10", "program": "dft", "energy_above_hull_meV_per_atom": 38, "magnetic_order": "none"}, "notes_on_the_results": {"notes": ["The numbers that follow are only as calculated, and are too unsure to count as results. The response to a field didn't converge with the k-points of our usual mesh, and no finer one was run.", "Electronic permittivity ε∞, with the ions held: 22.99 along b, and from 7.18 to 18.86 in the plane of a and c, with a mean of 16.34. Well below the gap and above the vibrations, the mean gives a refractive index of 4.042, and the birefringence is 2.115. Light that passes straight through the layers has indices of 4.230 and 4.795, which differ by 0.564.", "Born charges in e, as means over directions: As +5.00 (principal values +0.75, +5.34 and +8.92), Te −1.89 (principal values −4.19, −1.93 and +0.44), Se −3.11 (principal values −4.73, −3.56 and −1.04).", "Where the gap without exact exchange is narrow or closed, as it is here, HSE06's electronic permittivity can be far off.", "Spin–orbit coupling more than halves the gap in r²SCAN+rVV10, so these values, which leave it out, may be far off.", "The structure's stability wasn't tested in HSE06. In r²SCAN+rVV10 a vibration at Γ is imaginary, at 43i cm⁻¹.", "The remaining notes are on the crystal's structure and ground state.", "In r²SCAN+rVV10, a gap as narrow as this crystal's is often half the real one, or less."]}, "run_times": {"this_property": ["HSE06 single point (6 atoms, 60 k-points): 14 s on 16 vCPUs (AMD EPYC).", "HSE06 DFPT permittivity and Born charges with their ground state (6 atoms, 60 k-points): 16 min on 16 vCPUs (AMD EPYC).", "Together these used 4.2 vCPU-hours."]}}